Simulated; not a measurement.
{"formula": "SrTiO3", "space_group": "P4mm", "property": "surface energy and band edges", "of": {"face": "(1 0 0)", "terminations": ["SrO, with TiO2 at 1.95 Å beneath it as cut", "TiO2, with SrO at 1.95 Å beneath it as cut"]}, "method": {"name": "r²SCAN on a slab, with HSE06 for the band edges that are marked so", "program": "dft", "known_error": "In our tests on ten faces, ionisation energies were on average 0.4 eV off in HSE06 and 0.8 in r²SCAN, and up to 1.1 and 1.7 too low (MgO), and seven faces' affinities 0.3 and 0.4 eV off on average, and up to 0.9 and 1.2; the surface energy is untested."}, "notes": ["Those differ slightly, which adds to the error of any difference between the runs, and can by itself fail a check.", "The band edges are the crystal's own, and leave out the face's states in the gap, which either side may hold.", "The cut breaks 26.1 Sr–O (2.72 to 2.81 Å) and 6.5 Ti–O (1.95 Å) bonds per nm², for the two new faces together.", "The slab's two sides differ, so its energy and stress are their means, and any pair of numbers is in the order of the terminations.", "The slab is bare and stoichiometric. A learned potential (PET-OMat) chose its cut and starting positions, from which r²SCAN relaxed it, with its middle held. A reconstruction may have been missed.", "The remaining notes are on the crystal's structure and ground state.", "The gap in r²SCAN is typically 20 to 30% too narrow, by our tests."], "structure": {"cell": {"a": 3.904, "c": 3.922}, "sites": [["Sr", "1a", 0, 0, 0], ["Ti", "1b", 0.5, 0.5, 0.4965], ["O", "1b", 0.5, 0.5, 0.0161], ["O", "2c", 0.5, 0, 0.516]], "relaxed_in": "r²SCAN", "starting_structure": "a calculated one from the Open Quantum Materials Database", "slab": {"atoms": 30, "thickness_A": 23.4, "surface_cell": {"a": 3.9, "b": 3.92, "gamma": 90.0}}}, "values": {"mean_surface_energy_J_per_m2": 1.24, "ionisation_energy_eV": [3.67, 6.43], "electron_affinity_eV": [1.4, 4.15], "ionisation_energy_hse06_eV": [4.34, 7.05], "electron_affinity_hse06_eV": [0.99, 3.69], "filled_surface_states_above_valence_top_eV": 0.87, "empty_surface_states_below_conduction_bottom_eV": 0.27, "mean_tensile_surface_stress_averaged_over_directions_N_per_m": 1.9, "outer_atoms_move_out_from_slab_middle_A": [{"Sr": -0.2, "O": 0.01}, {"Ti": -0.11, "O": -0.02}]}, "measured": ["Measured on SrTiO3 (perovskite, Pm-3m): electron affinity 4.1 eV (single crystal).", "Measured on SrTiO3 (Pm-3m): electron affinity 3.9 eV.", "Measured on SrTiO3 (cubic perovskite, Pm-3m): ionisation energy 7.5 eV ((001) face, photoelectron spectroscopy)."], "ground_state": {"method": "r²SCAN", "program": "dft", "energy_above_hull_meV_per_atom": 0, "magnetic_order": "none"}, "notes_on_the_results": {"notes": ["Another cut of this face gives 1.37 J/m²."]}, "run_times": {"this_property": ["The learned potential PET-OMat, first guess at the structure, which DFT may not use (5 atoms): 7 s on 4 vCPUs (Intel Xeon).", "The learned potential PET-OMat, screening and relaxations of candidate slabs, 4 runs (at most 128 atoms): from 37 s (1 face) to 5.3 min (12 faces) on 16 vCPUs, summing to 7.5 min.", "r²SCAN relaxation in a fixed cell, 6 runs (cell with vacuum): from 15 s (20 atoms, 25 k-points, 6 steps) to 59 s (60 atoms, 15 k-points, 9 steps) on 16 vCPUs (AMD EPYC), summing to 3.9 min.", "r²SCAN single point, 7 runs (cell with vacuum): from 17 s (30 atoms, 36 k-points) to 94 s (40 atoms, 140 k-points) on 16 vCPUs, summing to 4.7 min.", "r²SCAN single point, 12 runs: from 5 s (5 atoms, 252 k-points) to 78 s (40 atoms, 18 k-points, cell with vacuum) on 4 vCPUs (AMD EPYC), summing to 5.5 min.", "r²SCAN single point with band energies, 3 runs (cell with vacuum): from 37 s (30 atoms, 36 k-points, bands at 39 k-points) to 83 s (80 atoms, 12 k-points, bands at 22 k-points) on 16 vCPUs (AMD EPYC), summing to 3.2 min.", "r²SCAN single point with band energies, 2 runs (5 atoms, bands at 1 k-point): 4 s (128 k-points) and 4 s (108 k-points) on 4 vCPUs (AMD EPYC).", "HSE06 single point with band energies (5 atoms, 128 k-points, bands at 2 k-points): 9 s on 16 vCPUs (AMD EPYC).", "HSE06 single point, 3 runs (cell with vacuum): from 92 s (20 atoms, 16 k-points) to 12 min (60 atoms, 6 k-points) on 16 vCPUs (AMD EPYC), summing to 20 min.", "r²SCAN single point (30 atoms, 36 k-points, cell with vacuum): 64 s on 4 vCPUs (AMD EPYC).", "r²SCAN single point (30 atoms, 196 k-points, cell with vacuum): 46 s on 16 vCPUs (AMD EPYC).", "Together these used 11 vCPU-hours.", "These runs were for 5 cuts of its faces together."]}}